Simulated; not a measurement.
{"formula": "MgCO3", "space_group": "R-3c", "property": "point defect", "of": {"defect": "interstitial Li"}, "method": {"name": "r²SCAN supercell at one k-point, searched from several starting structures in PBEsol, corrected for its size, and set against HSE06's band edges", "program": "VASP 6.6.1, with our DFT code for the band edges and the permittivity, and pydefect 0.10.1 for the correction", "known_error": "This sort of defect wasn't checked systematically, but donors' levels deeper than 0.1 eV were 0.4 eV from measured ones on average, and anion vacancies' 0.6 eV; formation energies were 0.5 eV off for Schottky and Frenkel pairs, nearly all in halides, and a like calculation of neutral oxygen vacancies was 0.8 eV off."}, "notes": ["Charges from +1 to −1 were calculated, in a supercell of 110 atoms whose images lie 10.3 Å apart. There, at one mean-value k-point, away from Γ, VASP relaxed seven defect structures with PBEsol, and then, with r²SCAN, the best at each charge that the defect held. A relaxation stops, often at its first step in the second functional, once it is predicted to gain under 4 meV more in the first or 8 meV in the second, and that gain is counted. One that runs out of steps may have up to 50 meV left. The size correction (after Kumagai and Oba) uses a static permittivity of 5.5 to 7.1 by axis.", "Only its likeliest places were calculated, so a lower one may have been missed. Only the nearest neighbours are listed, so longer bonds may be left out. HSE06 often makes so wide a gap too narrow, by a few tenths of an eV or, in the widest, by over 2 eV, so levels may lie further from one edge or both than is given, and one just inside the true gap may be missed. The edges' error also passes into the formation energies of charged states, and of those with a shallow or localised carrier.", "The remaining notes are on the crystal's structure and ground state.", "The gap in r²SCAN is typically 20 to 30% too narrow, by our tests."], "caution": "Some of these results are doubtful; see the notes after them.", "values": {"host_band_gap_eV": 7.16, "stable_charges": [1, 0], "further_charges_may_be_stable": true, "transition_levels": [{"charges": "+1/0", "above_valence_band_eV": 4.98, "below_conduction_band_eV": 2.19}], "formation_energy_with_fermi_level_at_valence_band_top_eV": {"+1": -1.5, "0": 3.48}, "formation_energy_with_fermi_level_in_mid_gap_eV": 2.08, "growth_for_these_energies": {"favours_the_defect": "most", "chemical_potentials_from_elements_at_0_K_eV": {"Li": -2.24}, "in_equilibrium_with": ["elemental C", "solid MgO from the Materials Project", "solid Li₂CO₃ from the Materials Project"]}, "unpaired_electrons": {"+1": 0, "0": 1}, "capture_of_a_carrier": {"charge_before": 0, "captures": "hole", "zero_phonon_line_eV": 4.98, "relaxation_energy_eV": 2.14, "mean_phonon_energy_meV": 99, "huang_rhys_factor": 21.6, "classical_barrier_to_nonradiative_capture_eV": 0.94, "emission_peak_if_radiative_eV": 2.84, "emission_width_at_300_K_eV": 1.11}}, "structure": {"cell": {"a": 4.636, "c": 14.949}, "sites": [["Mg", "6b", 0, 0, 0], ["C", "6a", 0, 0, 0.25], ["O", "18e", 0.277, 0, 0.25]], "relaxed_in": "r²SCAN", "starting_structure": "a measured one from the Crystallography Open Database"}, "ground_state": {"method": "r²SCAN", "program": "our DFT code", "energy_above_hull_meV_per_atom": 0, "magnetic_order": "none"}, "notes_on_the_results": {"notes": ["Aligned by the mean electrostatic potential, HSE06's valence-band top lies 0.94 eV below r²SCAN's, and its conduction-band bottom 0.44 eV above r²SCAN's, whose gap is 5.78 eV with the supercell's settings. Unless it is said below, a deep level stays put while those edges move, so its depth changes by that edge's shift.", "At a charge of +1, it has 5 O at 1.81 to 2.20 Å and 1 C at 1.90 Å. At a charge of 0, with one unpaired electron and 61% of the atoms' spin on one C, it has 6 O at 1.92 to 2.03 Å and 1 C at 1.94 Å. At a charge of −1, it has 6 O at 1.91 to 2.00 Å and 1 C at 2.00 Å.", "From its element at 0 K, whatever else that would form, it costs 2.24 eV less.", "At a charge of 0 the defect can capture a hole from the valence-band top, which frees 4.98 eV. The atoms then move, by 1.7 amu^½ Å in mass-weighted distance, and give 2.14 eV to phonons, so the emission peaks at 2.84 eV. Of that relaxation, 0.42 eV is the correction for the cell's size, mostly for the ions' polarisation beyond it. The motion and its forces are only those within the cell. By the forces that set off that motion, the phonons' mean energy is 99 meV, and so the Huang–Rhys factor is 22. That makes the band 1.08 eV wide at half its height in the cold, and 1.11 eV at 300 K. The two states' parabolas cross 0.94 eV up, which is the classical barrier to capture without light. Any error in HSE06's gap passes into these energies. Stiff modes rule the phonons' mean energy, so the Huang–Rhys factor is a lower bound. The hole is taken from its band's edge, though by this method it first traps itself in this crystal, by 0.87 eV, which would lower the zero-phonon line by as much. In our tests in GaN, this method's emission peaks were 0.15 to 0.9 eV too low.", "At a charge of −1 the defect has more electrons than its kind usually holds. The extra electrons may be trapped on the host's atoms beside it, and no run shows whether they would be lower if trapped far away.", "A charge more negative than 0 would be unusual for this defect, and isn't counted. Whether a charge more negative than 0 is stable isn't known, since that turns on an energy that this method can't give.", "These numbers aren't settled, and are only for information. With the Fermi level at the valence-band top, the formation energy came out at 9.69 eV at a charge of −1. Counted from the valence-band top, the runs put the level (0/−1) at 6.21 eV.", "O₂ is taken as no richer than at 1000 K and 1 bar, and all else is at 0 K. With the Fermi level less than 1.50 eV above the valence-band top its energy is below zero, so it would form until it had pushed the Fermi level back.", "The remaining notes are on the crystal's structure and ground state.", "Learned potentials relaxed some other structures of this formula and put them higher, and DFT didn't calculate them, so one may still be lower."]}, "run_times": {"this_property": ["Our DFT code, r²SCAN single point (10 atoms, 100 k-points): 6 s on 4 vCPUs (AMD EPYC).", "Our DFT code, HSE06 single point with band energies (10 atoms, 4×4×4 k-mesh, bands at 4 k-points): 15 s on 16 vCPUs (AMD EPYC).", "Our DFT code, r²SCAN single point with band energies (10 atoms, 200 k-points, bands at 4 k-points): 4 s on 4 vCPUs (AMD EPYC).", "Our DFT code, r²SCAN DFPT Γ-point phonons, permittivity and Born charges with their ground state (10 atoms, 100 k-points, further k-points of its own for the field's response): 9 s on 16 vCPUs (AMD EPYC).", "pydefect, finite-size charge corrections, 9 runs: 2 to 3 s each on 4 vCPUs (AMD EPYC), summing to 26 s.", "Its runs, timed or not, include those on the perfect crystal, and any on an element, but not those behind its hull of competing phases."]}}